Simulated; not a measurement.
{"film": "amorphous In–Ga–Zn oxide (In:Ga:Zn = 2:1:3)", "defect": "one added H", "method": "Plane-wave PAW DFT in VASP 6.6.1, with the potentials In_d, Ga_d_GW, Zn, O and H, at 450 eV, in a periodic amorphous cell of about 72 metal atoms, made self-consistent at the one k-point (¼, ¼, ¼). Each run begins with a rough one in PBEsol, which in a charged cell gives a BRMIX warning, as it starts from neutral atoms. Every run is a single point at a structure that r²SCAN relaxed in our DFT code, in a cell that a learned potential had quenched. A defect's structure is a minimum from a search about one site. It needn't be the lowest there, nor its charge the stable one. The cell has one defect for about 100 O, and a uniform background cancels any charge. Its O are matched to the perfect film's by the least movement, which also names any vacant site, and a distance from the defect is from the nearest of that site and its H. r²SCAN and LAK are meta-GGAs, and HSE06 is a screened hybrid. A shift is a core electron's binding energy, as XPS sees it, less its element's mean in the perfect cell. An initial-state shift has no hole, and is that of the depth of r²SCAN's 1s level, for the metals too. A shift with the hole comes from the cost in total energy of taking an electron from one atom's O 1s, In 3d, Ga 2p or Zn 2p shell and out of the cell, while the valence electrons relax, without spin, and the atoms and the other core electrons are held. That cost less the 1s level's depth is set against its mean over eight O, or two atoms of that metal, drawn at random from the perfect cell, and the difference is added to the initial-state shift. A defect's cell is aligned with the perfect one on the levels of the half of the atoms that lie furthest from the defect. The atoms described are any hydroxyl's O, the nearest metal to any H on metal and, where electrons are trapped, the nearby metal or pair of metals whose spheres gain most s electrons in r²SCAN. Beside an H, those must also match the metals that hold the electrons in our DFT code. If that leaves no O or no metal, the most changed one is added, which is that within 4 Å whose 1s level the defect moves most, up or down. In, Ga and Zn count as bonded to O within 2.65, 2.35 and 2.5 Å, and to H within 2.45, 2.2 and 2.25, and H to O within 1.3.", "film's_making": "The film is modelled by 7 cubic, periodic and stoichiometric cells of 162 atoms, with no surface and no hydrogen of their own. A learned potential cooled each from a melt, at 10 K/ps from 1,900 to 700 K, at no pressure. 3 more of this film's cells were dropped for beginning to crystallise. r²SCAN relaxed the cells to zero pressure, though a cube keeps a shear stress of about 1 GPa, and aged them: it put a vacancy (neutral, and +2) or a proton at each O, or a hydride beside each metal atom, relaxed, undid that and relaxed again, and kept any form that was over 0.04 eV lower with no O–O or metal–metal bond. A wider search can still find lower ones. A sputtered or ALD film isn't made so, and its structure may differ.", "known_errors": "An initial-state shift can have the wrong sign beside a defect: in our first 450 or so defects, r²SCAN's hole added 0.4 to 1.0 eV at a hydroxyl, and took 0.3 to 1.0 eV from a metal with trapped electrons, 0.2 ± 0.1 from a hydride's metal and 0.1 ± 0.2 from an O beside a vacancy. Beside a charged defect that was alone, with no free carriers, the shifts would be roughly 0.2 eV higher for each positive charge and lower for each negative one, which can be 100% of them, and that isn't added. The few drawn atoms leave the zero of the shifts with a hole unsure by about 0.04 eV, or 8% of a shift of 0.5 eV. In five defects' cells, a cutoff of 600 eV or four k-points moved r²SCAN's shifts by at most 0.01 eV, or 2% of their mean size. Between gases, such shifts were within about 5% of those of PySCF with all electrons, though each metal had only two or three gases. No larger cell was tried, and no second code has repeated a film.", "lab_check": "Against hydroxyls' measured O 1s shifts in eight crystalline hydroxides and oxyhydroxides, r²SCAN's were 14% (0.16 eV) off on average, mostly too small, which passes our bar of 25%. LAK's and HSE06's were 12% off. In amorphous InGaZnO₄, ZnGa₂O₄ and ZnAl₂O₄, seven separations of O 1s from a metal's line, less the same in that metal's own oxide, were 92% (0.23 eV) off in r²SCAN, which misses that bar, though the sources themselves scatter by 0.1 to 0.3 eV. The shifts of metal–metal bonds in GaSe and InSe had the right sign and were 33% too small, but are too few for a test. No shift at a vacancy or a hydride was checked.", "series": "XPS shifts: added H atoms in amorphous In–Ga–Zn oxide (In:Ga:Zn = 2:1:3)", "cell": {"name": "cell 1, site 112", "atoms_with_no_defect": "In24 Ga12 Zn36 O90", "side_Å": 12.56, "film's_density_g/cm³": 6.06}, "charge": "−1", "hydrogen_is": "a hydroxyl", "atoms_within_4_Å_of_the_defect_or_described_below,_by_their_numbers_in_this_cell,_xyz_in_Å": "H 162: 0.00 0.00 0.00; O 114: 0.57 0.44 0.71; O 100: -1.14 -0.01 -1.02; Zn 54: -0.35 2.18 0.88; O 80: -1.10 -1.53 1.70; Ga 30: -0.72 1.56 -1.87; In 11: 2.54 0.80 -0.14; In 21: 0.93 -0.95 2.39; In 3: -2.60 -0.40 0.77; O 155: 1.19 -2.34 0.81; O 126: 2.42 -0.87 -1.37; Ga 29: -0.53 -2.93 0.39; O 145: 0.16 2.88 -0.90; O 112: -2.27 1.86 0.94; O 110: -1.55 -2.70 -1.14; O 113: 0.46 1.17 -3.26; O 107: 2.85 0.10 2.02; In 10: -2.36 -1.07 -2.47; O 149: 0.89 2.85 2.18; O 142: -0.43 -1.63 -3.40; In 0: 1.65 -0.98 -3.34; O 157: 0.28 0.57 3.86; O 158: -2.38 2.31 -2.10; O 98: -3.76 -0.69 -0.92; In 12: 2.47 -3.03 -0.65; In 22: 2.80 3.38 -1.24", "about_this_form": ["Its H is bonded as at charge +1, and metals nearby trap the two further electrons. Except in Ga-rich films with no In, such forms nearly always lie over their site's form at +1 in HSE06, even with the Fermi level at the conduction edge.", "The film doesn't go back once this defect is undone, so its changes include a lasting rearrangement."], "atoms": [{"line": "O 1s of atom 114", "is": "a hydroxyl's O", "neighbours_(and_how_many_O_each_metal_has)": "Zn at 1.98 Å (4 O), In at 2.17 Å (4 O), In at 2.21 Å (6 O); H at 1.012 Å", "from_the_defect_Å": 1.01, "in_the_perfect_film": "In at 2.06 Å (5 O), In at 2.09 Å (6 O), In at 2.18 Å (6 O), Zn at 2.43 Å (5 O)", "moved_from_there_Å": 2.78, "initial-state_shift_in_r²SCAN_eV": 0.29, "of_which_the_change_from_the_perfect_film_eV": 0.87, "shift_with_the_hole_eV": {"r²SCAN": 0.82, "LAK": 0.89, "HSE06": 0.82}}, {"line": "In 3d of atom 22", "is": "a metal with a share of the trapped electrons", "neighbours": "O at 2.13, 2.14 and 2.25 Å; nearest metal In at 2.82 Å", "from_the_defect_Å": 4.56, "in_the_perfect_film": "O at 2.06, 2.13, 2.13, 2.21 and 2.27 Å; nearest metal Zn at 3.11 Å", "moved_from_there_Å": 0.25, "s_electrons_gained_in_r²SCAN": 0.13, "initial-state_shift_in_r²SCAN_eV": 0.7, "of_which_the_change_from_the_perfect_film_eV": 0.62, "shift_with_the_hole_eV": {"r²SCAN": 0.17, "LAK": 0.16, "HSE06": 0.18}}, {"line": "In 3d of atom 11", "is": "a metal with a share of the trapped electrons", "neighbours": "O at 2.08, 2.17, 2.21 and 2.29 Å; nearest metal In at 2.82 Å", "from_the_defect_Å": 2.67, "in_the_perfect_film": "O at 2.07, 2.09, 2.17, 2.18, 2.34 and 2.36 Å; nearest metal Zn at 3.14 Å", "moved_from_there_Å": 0.75, "s_electrons_gained_in_r²SCAN": 0.12, "initial-state_shift_in_r²SCAN_eV": 0.42, "of_which_the_change_from_the_perfect_film_eV": 0.6, "shift_with_the_hole_eV": {"r²SCAN": -0.09, "LAK": -0.13, "HSE06": -0.09}}], "other_atoms_within_4_Å": {"columns": "the atom (and its neighbours), its distance from the defect in Å, its initial-state shift in r²SCAN, and the change in that from the perfect film, in eV", "rows": ["O 100 (In2Ga, was InGaZn) 1.53 -0.58 -0.74", "Zn 54 (4 O, was 3 O) 2.38 0.21 -0.72", "O 80 (In2Ga2) 2.54 -0.15 0.07", "Ga 30 (4 O) 2.54 -0.20 -0.07", "In 21 (6 O) 2.74 0.03 -0.07", "In 3 (6 O) 2.74 0.09 -0.11", "O 155 (In2GaZn, was In3Ga) 2.75 -0.53 -0.31", "O 126 (In3Zn) 2.91 -0.07 0.04", "Ga 29 (5 O) 3.00 -0.04 -0.07", "O 145 (GaZn2, was InGaZn) 3.02 0.20 0.47", "O 112 (In2GaZn) 3.08 0.53 0.09", "O 110 (InGa2Zn, was In2GaZn) 3.31 -0.01 0.16", "O 113 (In3Ga) 3.50 0.42 -0.06", "O 107 (In4) 3.50 0.43 0.36", "In 10 (6 O, was 5 O) 3.57 -0.20 -0.40", "O 149 (InZn3) 3.70 0.43 -0.06", "O 142 (In2GaZn) 3.79 0.11 0.09", "In 0 (6 O) 3.85 0.25 0.19", "O 157 (In2Zn2) 3.91 0.43 0.12", "O 158 (In2Ga) 3.92 -0.48 -0.11", "O 98 (In2Ga) 3.94 -0.32 -0.37", "In 12 (7 O, was 6 O) 3.96 -0.06 -0.12"]}, "initial-state_shifts_in_r²SCAN_of_the_cell's_89_O_other_than_a_hydroxyl's": {"mean_change_from_the_perfect_film_of_the_14_within_4_Å_eV": -0.02, "greatest_eV": {"here": 0.72, "at_the_same_sites_in_the_perfect_film": 0.59}, "number_over_+0.8_eV": {"here": 0, "at_the_same_sites_in_the_perfect_film": 0}}, "rough_addition_to_the_shifts_beside_the_defect_if_it_were_alone,_with_no_background_or_free_carriers,_as_a_point_charge_in_the_film's_calculated_static_permittivity_eV": -0.19, "mean_seconds_for_one_hole_on_16_vCPUs,_with_the_last_two_starting_from_r²SCAN's_orbitals": {"the start in PBEsol": 260, "r²SCAN": 411, "LAK": 575, "HSE06": 2758}, "run_times": ["r²SCAN ground state, with core levels and field gradients, in VASP, 2 runs (162 to 163 atoms): 709 to 914 s each on 16 vCPUs (AMD EPYC).", "single points with a core hole in r²SCAN, then LAK, then HSE06, in VASP, 3 runs (163 atoms): 3,547 to 4,539 s each on 16 vCPUs (AMD EPYC, Intel Xeon).", "LAK ground state, with core levels and field gradients, in VASP (163 atoms): 588 s on 16 vCPUs (Intel Xeon).", "HSE06 ground state, with core levels and field gradients, in VASP (163 atoms): 2,525 s on 16 vCPUs (Intel Xeon)."]}